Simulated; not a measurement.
{"step": "cyclo[CCCH2CH2CH(O)CCH2CH]* → cyclo[CCCH2CH2CH(O)CCHCH]* + H*", "face": "Ir(100)", "about": "Part of a network of reactions for the thermal atomic layer deposition of Ir on itself. The slab was cut from the crystal at rev-vdW-DF2's lattice (a = 3.859 Å), and is 7.7 Å thick, with its lowest 60% of atoms held. In rev-vdW-DF2 its surface energy is 22% above that of the lowest face that was tried, (111). In rev-vdW-DF2's tests of this slab with Cl, CO and an adatom, a finer k-mesh than the energies' moved an energy of adsorption by up to 0.009 eV (0.5%), a wider cell (where the site was the same) by 0.02 eV (0.9%), and more held layers by 0.06 eV (3.3%), where the percentages are of those energies' mean size. This face is as it was cut. A real clean Ir(100) takes on a denser, nearly hexagonal top layer, which many adsorbates undo, and which wasn't calculated.", "method": "Plane-wave PAW DFT in our DFT code. rev-vdW-DF2 made the structures and vibrations, from starts that learned potentials proposed, and r²SCAN+rVV10, optB88-vdW and RPBE are single points on those structures. optB88-vdW is close kin to rev-vdW-DF2, so their agreement shows little, and RPBE has no dispersion, so it binds large fragments too weakly. A star marks what is adsorbed. Each fragment is alone in its cell on a clean face, where a film that grows is crowded and rough. Energies are electronic, with no zero-point energy unless they say so. The slab is Ir80, with its lowest 48 atoms held, in a cell of 1.19 nm² by 25 Å, with a dipole correction. Its k-mesh is 2×2 shifted for structures and 3×3 shifted for energies, which are extrapolated from a Gaussian smearing of 0.2 eV. Each energy had a search for lower electronic states. rev-vdW-DF2's also tested for a magnet, and the other methods have spin only where it found one. Wavenumbers are with the slab held still, so by the reduced mass the stretch of a bond to one of its atoms is too low, by up to about half where that atom is much the lighter. Reactants and products are each at their lowest found, and apart, from runs that aren't among those timed here. Atoms count as bonded within 1.22 times the sum of their covalent radii plus 0.1 Å, and hollows of different stacking aren't told apart.", "search": "The learned potential PET-MAD began 18 scans and 40 guesses with the bonds half made, and refined the lowest, which it also tried at 24 other places. Another learned potential climbed from 32 copies of the lowest tops. DFT tried 3 of the lowest paths, and a lower one may exist. Moves between sites and conformers are taken to be faster than the step. One calculator jumped between all these structures, which is the likely cause of any warning on its trajectory's energy.", "known_errors": ["Against 15 barriers of small molecules on Ru, Rh, Ir and NiAl, derived from measurements (three are those of functionals that match molecular beams, one of them RPBE), the mean absolute error was 0.41 eV (46% of the mean size) in rev-vdW-DF2, 0.50 (55%) in r²SCAN+rVV10, 0.35 (39%) in optB88-vdW and 0.16 (18%) in RPBE. On average rev-vdW-DF2 put the 7 from the gas 0.56 eV (77%) too low, the 5 splittings on the surface 0.29 eV (31%) too low and the 3 recombinations 0.28 eV (22%) too high. In rev-vdW-DF2, 29 differences between them of over 0.2 eV (0.87 on average) were 58% off, and 86% had the right sign. So rev-vdW-DF2 missed our pass mark (0.2 eV and 25%, with differences under 50% off and 85% right in sign). RPBE met it. Trends between faces are barely tested. No measured case had a halogen, a precursor or a large ligand, or was on Mo or a silicide.", "A random 162 steps were searched again on PET-MAD alone, about three times as hard and from another seed. In rev-vdW-DF2 its top was over 0.1 eV lower (about 14% of a typical barrier) in 24, and that much higher in 11. Only 10 of the lower ones were converged saddles that lead to the products, and those were at most 0.5 eV lower.", "As a test of the program alone, VASP made r²SCAN+rVV10 single points on the same structures for 1099 steps of smaller fragments without spin. Its barriers differed from our DFT code's by a mean 0.004 eV (0.6% of their mean size), and by at most 0.03."], "outcome": "The top is a saddle that was converged on DFT's forces, with a negative curvature along its mode. DFT relaxations from its two sides gave the structures before and after it. Those could stop at 0.05 eV/Å, so either may be a shelf and no true minimum.", "top_above_the_reactants_eV": {"rev-vdW-DF2": 0.62, "r²SCAN+rVV10": 0.6, "optB88-vdW": 0.67, "RPBE": 0.63, "range": "0.07 eV, 11% of their mean size (0.07 eV without RPBE)"}, "reaction_energy_eV": {"rev-vdW-DF2": -0.14, "r²SCAN+rVV10": -0.24, "optB88-vdW": -0.07, "RPBE": -0.13, "range": "0.17 eV, 117% of their mean size (0.17 eV without RPBE)", "signs": "agree"}, "rates": {"about": "By transition-state theory, at kT/h over the highest in free energy of the top and the two sides, with no tunnelling, diffusion or count of equivalent paths. Where two fragments meet, a constant is per site, and is to be multiplied by both coverages. The adsorbate's atoms vibrate harmonically on a rigid slab, with imaginary modes and those under 50 cm⁻¹ raised to that, which understates the entropy of what is loosely bound.", "°C": [200, 300, 400], "forward": {"rev-vdW-DF2_zero_point_change_to_the_top_eV": -0.17, "rev-vdW-DF2_prefactor_over_the_top_at_300_°C_per_s": "1.5e+13", "log10_rate_constant_per_s": {"rev-vdW-DF2": [8.3, 9.2, 9.9], "r²SCAN+rVV10": [8.5, 9.4, 10.1], "optB88-vdW": [7.8, 8.8, 9.5], "RPBE": [8.2, 9.1, 9.8], "range": [0.7, 0.6, 0.6], "range_without_RPBE": [0.7, 0.6, 0.6]}}, "backward": {"rev-vdW-DF2_zero_point_change_to_the_top_eV": -0.02, "rev-vdW-DF2_prefactor_over_the_top_at_300_°C_per_s": "9.4e+12", "log10_rate_constant_per_s": {"rev-vdW-DF2": [5.0, 6.4, 7.4], "r²SCAN+rVV10": [4.2, 5.7, 6.8], "optB88-vdW": [5.2, 6.6, 7.6], "RPBE": [5.0, 6.4, 7.4], "range": [1.0, 0.9, 0.8], "range_without_RPBE": [1.0, 0.9, 0.8]}}}, "in_rev-vdW-DF2": {"apart": {"cyclo[CCCH2CH2CH(O)CCH2CH]*": "O to 2 Ir; C to 2 Ir (×3); C to 1 Ir", "H*": "H to 2 Ir", "cyclo[CCCH2CH2CH(O)CCHCH]*": "O to 2 Ir; C to 2 Ir (×3); C to 1 Ir (×2)"}, "along_the_path": {"before": {"eV_against_the_top_on_the_structures_mesh": -0.45, "parting_C5–H6_Å": 1.11, "bonded": "O to 2 Ir; C to 2 Ir (×3); C to 1 Ir"}, "top": {"eV_against_the_top_on_the_structures_mesh": 0.0, "parting_C5–H6_Å": 1.64, "bonded": "O to 2 Ir; C to 2 Ir (×3); H to 1 Ir; C to 1 Ir"}, "after": {"eV_against_the_top_on_the_structures_mesh": -0.76, "parting_C5–H6_Å": 2.82, "bonded": "O to 2 Ir; C to 2 Ir (×3); C to 1 Ir (×2); H to 2 Ir"}}, "at_the_top": {"bonds_to_the_slab_Å": {"O1–Ir(s)": [2.12, 2.17], "C4–Ir(s)": [2.03, 2.1], "H6–Ir(s)": [1.67], "C8–Ir(s)": [2.2], "C10–Ir(s)": [2.04, 2.22], "C11–Ir(s)": [2.05, 2.15]}, "own_bonds_Å": {"O1–C2": 1.45, "C2–C4": 1.52, "C4–C5": 1.49, "C5–C8": 1.46, "C8–C10": 1.45, "C10–C11": 1.42, "C11–C12": 1.52, "C2–C15": 1.55, "C12–C15": 1.56}, "bader_charge_e": -0.91, "bader_charges_e": {"O1": -0.93, "C2": 0.48, "C4": -0.23, "C5": -0.02, "C8": -0.05, "C10": -0.26, "C11": -0.18, "C12": 0.05, "C15": 0.03}, "work_function_eV": {"clean": 5.81, "with_it": 4.53}, "d_band_centre_of_the_bonded_atoms_when_clean_eV": -2.02, "largest_move_of_a_slab_atom_Å": 0.19, "wavenumbers_cm-1": "819i 150 176 190 217 249 289 320 341 360 417 440 458 472 502 542 612 660 693 714 764 804 825 862 871 903 950 985 995 1040 1058 1070 1149 1195 1240 1247 1268 1272 1304 1318 1380 1405 1412 1729 2866 2907 2926 2943 2976 2979 3058", "structure_Å": "O1 0.00 0.00 1.66; C2 -0.01 -1.21 2.45; H3 -0.89 -1.09 3.12; C4 -0.21 -2.45 1.58; C5 -0.28 -3.76 2.28; H6 -1.42 -4.77 1.66; H7 -0.89 -3.81 3.20; C8 0.93 -4.56 2.22; H9 1.10 -5.36 2.95; C10 2.04 -3.91 1.54; C11 2.76 -2.70 1.62; C12 2.64 -1.72 2.79; H13 3.26 -2.09 3.63; H14 3.12 -0.78 2.45; C15 1.23 -1.38 3.36; H16 0.94 -2.17 4.08; H17 1.34 -0.46 3.95; Ir(s) -1.47 0.29 0.09; Ir(s) 1.37 0.27 0.06; Ir(s) -1.47 -2.43 -0.01; Ir(s) 1.27 -2.42 0.09; Ir(s) -1.45 -5.18 0.04; Ir(s) 1.34 -5.25 0.17; Ir(s) 4.06 -2.44 0.06"}}, "run_times": ["a search for a fragment's poses with the learned potential PET-MAD (97 atoms): 1,009 s on 16 vCPUs (Intel Xeon).", "a search for a step's saddles with the learned potential PET-MAD (97 atoms): 1,387 s on 16 vCPUs (AMD EPYC).", "rev-vdW-DF2 search for a saddle and its ends in our DFT code, with the learned potential PET-MAD choosing the steps (97 atoms): 1,110 s on 16 vCPUs (AMD EPYC).", "rev-vdW-DF2 relaxation of a slab in our DFT code (80 atoms): 58 s on 16 vCPUs (Intel Xeon).", "rev-vdW-DF2 single point on a slab in our DFT code, with a search for lower electronic states, 3 runs (80 to 97 atoms): 29 to 641 s each on 16 vCPUs (AMD EPYC, Intel Xeon).", "r²SCAN+rVV10 single point on a slab in our DFT code, with a search for lower electronic states, 2 runs (80 to 97 atoms): 193 to 501 s each on 16 vCPUs (AMD EPYC, Intel Xeon).", "optB88-vdW single point on a slab in our DFT code, with a search for lower electronic states, 2 runs (80 to 97 atoms): 49 to 80 s each on 16 vCPUs (AMD EPYC).", "RPBE single point on a slab in our DFT code, with a search for lower electronic states, 2 runs (80 to 97 atoms): 56 to 60 s each on 16 vCPUs (AMD EPYC).", "searches for saddles and their ends with a learned potential, and not DFT (97 atoms): 6 s on one shared H100.", "rev-vdW-DF2 force constants of an adsorbate by finite differences in our DFT code, 3 runs (97 atoms): 880 to 1,081 s each on 16 vCPUs (AMD EPYC)."]}